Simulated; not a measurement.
{"formula": "RuTe2", "space_group": "Pnnm", "property": "point defect", "of": {"defect": "Te vacancy"}, "method": {"name": "r²SCAN supercell at one k-point, searched from several starting structures in PBEsol, corrected for its size, and set against HSE06's band edges", "program": "VASP 6.6.1, with our DFT code for the band edges and the permittivity, and pydefect 0.10.1 for the correction", "known_error": "Seven anion vacancies' levels were 0.6 eV from measured ones on average; formation energies were 0.5 eV off for Schottky and Frenkel pairs, nearly all in halides, and a like calculation of neutral oxygen vacancies was 0.8 eV off."}, "notes": ["Charges from +2 to −4 were calculated, in a supercell of 48 atoms whose images lie 10.7 Å apart. There, at one mean-value k-point, away from Γ, VASP relaxed 22 defect structures with PBEsol, and then, with r²SCAN, the best at each charge that the defect held. A relaxation stops, often at its first step in the second functional, once it is predicted to gain under 4 meV more in the first or 8 meV in the second, and that gain is counted. One that runs out of steps may have up to 50 meV left. The size correction (after Kumagai and Oba) uses a static permittivity of 19 to 28 by axis."], "caution": "Some of these results are doubtful; see the notes after them.", "structure": {"cell": {"a": 5.334, "b": 6.441, "c": 4.039}, "sites": [["Ru", "2a", 0, 0, 0], ["Te", "4g", 0.2196, 0.3671, 0]], "relaxed_in": "r²SCAN", "starting_structure": "a measured one from the Crystallography Open Database"}, "values": {"host_band_gap_eV": 1.08, "stable_charges": [0, -1, -2], "further_charges_may_be_stable": true, "transition_levels": [{"charges": "0/-1", "above_valence_band_eV": null, "below_conduction_band_eV": null}, {"charges": "-1/-2", "above_valence_band_eV": 0.67, "below_conduction_band_eV": 0.4}], "formation_energy_with_fermi_level_at_valence_band_top_eV": {"0": null, "-1": 3.55, "-2": 4.22, "-3": 5.63, "-4": 7.09}, "formation_energy_with_fermi_level_in_mid_gap_eV": 3.01, "growth_for_these_energies": {"favours_the_defect": "most", "chemical_potentials_from_elements_at_0_K_eV": {"Te": -0.6}, "in_equilibrium_with": ["elemental Ru"]}, "opposite_growth": {"chemical_potentials_from_elements_at_0_K_eV": {"Te": 0.0}, "in_equilibrium_with": ["elemental Te"], "adds_to_formation_energy_eV": 0.6}, "unpaired_electrons": {"-1": 1, "-2": 0}, "capture_of_a_carrier": {"charge_before": -2, "captures": "hole", "zero_phonon_line_eV": 0.67, "relaxation_energy_eV": 0.06, "mean_phonon_energy_meV": null, "huang_rhys_factor": null, "classical_barrier_to_nonradiative_capture_eV": null, "emission_peak_if_radiative_eV": 0.61, "emission_width_at_300_K_eV": 0.13}}, "ground_state": {"method": "r²SCAN", "program": "our DFT code", "energy_above_hull_meV_per_atom": 0, "magnetic_order": "none"}, "notes_on_the_results": {"notes": ["Aligned by the mean electrostatic potential, HSE06's valence-band top lies 0.29 eV below r²SCAN's, and its conduction-band bottom 0.26 eV above r²SCAN's, whose gap is 0.53 eV with the supercell's settings. These values leave out spin–orbit coupling, which narrows the ground state's gap by 0.06 eV. Unless it is said below, a deep level stays put while those edges move, so its depth changes by that edge's shift.", "The level (0/−1) isn't given: a further hole may well be held like the one before it, but this method can't show how deeply. It isn't known whether the defect can turn positive.", "At a charge of −1, with one unpaired electron and 59% of the atoms' spin on three Ru, its 3 nearest Ru (at first 2.65 Å away) move about 0.05 Å outwards, and its nearest Te (at first 2.90 Å away) moves about 0.3 Å inwards. At a charge of −2, its 3 nearest Ru (at first 2.65 Å away) move about 0.05 Å outwards, and its nearest Te (at first 2.90 Å away) moves about 0.25 Å inwards.", "At a charge of −2 the defect can capture a hole from the valence-band top, which frees 0.67 eV. The atoms then move, by 1.2 amu^½ Å in mass-weighted distance, and give 0.06 eV to phonons, so the emission peaks at 0.61 eV. They relax too little within the cell for the phonons' energy to be told from noise, but by a classical estimate the band is 0.13 eV wide at half its height at 300 K. As it came, that energy is 19 meV, for a Huang–Rhys factor of 3.0, which is only for information. The two states' parabolas cross 1.7 eV up, which is the classical barrier to capture without light. Any error in HSE06's gap passes into these energies. With so little relaxation the barrier can't be told from noise either. In our tests in GaN, this method's emission peaks were 0.15 to 0.9 eV too low.", "These further numbers aren't settled. A state at a charge of +1 isn't counted, since a carrier is too loosely held for this method to be trusted on its energy. If it is counted, then by r²SCAN's own states, at +2, +1, 0, −1, −2, −3 and −4, (0/−1) lies 0.16 eV inside the valence band, and (+1/−1) lies 0.03 eV above the valence-band top. A carrier in a wide orbital is counted from its band edge there, and moves with it from r²SCAN to HSE06. The energy of so spread a hole depends on the cell. At its one k-point, the perfect crystal's highest filled level lies 0.42 eV below the valence-band top.", "These numbers aren't settled, and are only for information. With the Fermi level at the valence-band top, the formation energy came out at 3.54 eV or less at a charge of 0. A bound isn't a run's energy, but that of the next charge with a weakly bound carrier added.", "With the Fermi level at the valence-band top, the formation energy is 3.97 eV at a charge of +2. By these runs that charge is never stable, and in a larger cell the defect may not keep it.", "At a charge of −3 and −4, where it isn't stable, the last carriers may be the band's own, which only so small a cell holds near the defect. The size correction reaches 2.1 eV, so the energy at a charge of −4 is less sure.", "The remaining notes are on the crystal's structure and ground state.", "Without spin–orbit coupling, a narrow gap in r²SCAN of a compound of Sb, Te, Hg or Tl can be too wide as well as too narrow."]}, "run_times": {"this_property": ["Our DFT code, r²SCAN single point (6 atoms, 72 k-points): 5 s on 4 vCPUs (Intel Xeon 6975P-C).", "Our DFT code, HSE06 single point with band energies (6 atoms, 128 k-points, bands at 5 k-points): 91 s on 16 vCPUs (AMD EPYC).", "Our DFT code, r²SCAN single point with band energies (6 atoms, 180 k-points, bands at 4 k-points): 10 s on 4 vCPUs (Intel Xeon Platinum 8488C).", "Our DFT code, r²SCAN DFPT Γ-point phonons, permittivity and Born charges with their ground state (6 atoms, 160 k-points, further k-points of its own for the field's response): 82 s on 4 vCPUs (AMD EPYC 9R45).", "pydefect, finite-size charge corrections, 30 runs: 2 to 3 s each on 4 vCPUs, summing to 69 s.", "Its runs, timed or not, include those on the perfect crystal, and any on an element, but not those behind its hull of competing phases."]}}